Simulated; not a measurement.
{"formula": "Rb2Cu2TiS4", "space_group": "P4_2/mcm", "property": "the gap in a hybrid that is tuned to an exact condition in this crystal", "method": {"name": "an optimally tuned hybrid, starting from the crystal as relaxed in r²SCAN", "program": "Our DFT code; Quantum ESPRESSO 7.5 and the patched development version 8.0dev_s227 for the tuning; Wannier90 4.0.3", "run_in": "an optimally tuned hybrid with spin–orbit coupling", "in_general": "It is a PBE-based variant of Wing et al.'s hybrid (arXiv:2012.03278). Exact exchange has a share 1/ε∞ at long range. At short range it is tuned until removing an electron from a valence Wannier function costs its level's depth. Elements beyond Ni bring spin–orbit coupling. On 16 simple solids' measured cells, ours missed measured gaps by 0.13 eV on average, 0.4 at worst, allowing for omitted zero-point motion. Quantum ESPRESSO gives the energies, Wannier90 the function, pydefect the images' term and our DFT code the bands. Our own scripts find the share and the function's level and spread, and take spin–orbit coupling and off-mesh edges from a simpler hybrid.", "caveats": ["With r²SCAN's permittivity in place of a hybrid's, this version's gaps lay 0.1 eV under the published method's on average in 16 solids, and 0.3 eV under at most."]}, "notes": ["The crystal as relaxed in r²SCAN was calculated, with no atom moved, in a hybrid based on PBE whose share of exact exchange changes smoothly with the distance between electrons, from one value to another, and is half-way at 1.3 Å. That distance, set by a range parameter of 0.2 per bohr, is held fixed. Quantum ESPRESSO and Wannier90 tuned the share, and our DFT code gave the bands."], "caution": "Some of these results are doubtful; see the notes after them.", "values": {"band_gap_by_the_optimally_tuned_hybrid_in_eV": 3.21, "excess_of_the_least_direct_gap_over_the_band_gap_by_the_optimally_tuned_hybrid_in_eV": 0.39, "tuned_share_of_exact_exchange_at_short_range_in_%": 27.6, "spread_of_the_Wannier_function_that_it's_tuned_on_in_Å²": 2.19}, "structure": {"cell": {"a": 5.591, "c": 13.294}, "sites": [["Rb", "4i", 0.2611, 0.2611, 0], ["Cu", "4e", 0, 0.5, 0.25], ["Ti", "2b", 0, 0, 0.25], ["S", "8o", 0.2387, 0.2387, 0.3454]], "relaxed_in": "r²SCAN", "starting_structure": "a measured one from the Crystallography Open Database"}, "notes_on_the_results": {"notes": ["At long range the share is 20.2%, the inverse of the electronic permittivity, which by perturbation theory in r²SCAN is 4.96, the mean of the principal values 3.97, 5.46 and 5.46.", "The share at short range was tuned on a Wannier function of the topmost isolated valence bands (22 per formula unit). Of the functions nearest to S, which make up 63% of the levels near the valence top, it had the highest mean level in a first trial. Its centre is at S, and its spread is 2.19 Å². The functions nearest to Cu make up 37%, and tuning on one of them could move the gap by a few tenths of an eV or more.", "In exact theory, taking an electron out of the highest filled level costs just that level's depth. A solid's bands are too spread out to show whether a hybrid obeys this, so it is asked of the function. In a cell of 72 atoms, with 0.34 eV added for the hole's periodic images, taking the electron out cost 0.07 eV more than the depth at a share of 24%, and 0.01 eV less than the depth at a share of 28%. A straight line through those gives the tuned share, 27.6%. An error of a tenth in the images' term would move that by 1.7 points.", "Band gap in the tuned hybrid, with spin–orbit coupling: 3.21 eV, indirect, from M to Γ. The least direct gap is 3.60 eV, at X. Without the coupling the band gap is the same. The change that the coupling makes was found on a coarser k-mesh."]}, "run_times": {"this_calculation": ["Our DFT code, r²SCAN DFPT permittivity and Born charges with their ground state (18 atoms, 32 k-points, further k-points of its own for the field's response): 22 s on 16 vCPUs (AMD EPYC).", "pydefect, image-charge correction: 1 s on 4 vCPUs (Intel Xeon).", "Our DFT code, PBE0 single point with band energies, 2 runs (18 atoms): 64 s (18 k-points, bands at 5 k-points) and 75 s (32 k-points, bands at 1 k-point) on 16 vCPUs (AMD EPYC).", "Our DFT code, range-separated hybrid single point, 2 runs (18 atoms): 40 s (18 k-points) and 47 s (32 k-points) on 16 vCPUs (AMD EPYC).", "Our DFT code, r²SCAN+SOC single point with band energies (18 atoms, 16 k-points, with a search for the band edges over many further k-points): 19 s on 16 vCPUs (AMD EPYC).", "Our DFT code, PBE0+SOC single point with band energies (18 atoms, 18 k-points, bands at 2 k-points): 5.3 min on 16 vCPUs (AMD EPYC)."]}}